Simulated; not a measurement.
{"formula": "KNaTlF5", "space_group": "C2/c", "property": "spin–orbit splittings at the band edges", "method": {"name": "r²SCAN with spin–orbit coupling", "program": "dft", "known_error": "In our tests on 11 semiconductors with no atom heavier than tellurium, r²SCAN's split-off energies were typically 5% under the measured ones (in Carrier and Wei, arXiv:cond-mat/0403409), while its gaps are usually too narrow, and its spin splittings have had only one test against measurement (Sakano et al., arXiv:1205.3005)."}, "notes": ["The bands, and so the gap, were made self-consistent with spin–orbit coupling, with no atom moved.", "The crystal has an inversion, which with time reversal keeps every level twofold, so no band's spins are split.", "Coordinates of k are in the reciprocal axes of the conventional cell.", "The remaining notes are on the crystal's structure and ground state.", "The gap of a halide in r²SCAN is typically 25 to 35% too narrow, by our tests."], "structure": {"cell": {"a": 7.053, "b": 10.54, "c": 8.089, "beta": 108.96}, "sites": [["K", "4e", 0, 0.3419, 0.25], ["Na", "4e", 0, 0.6787, 0.25], ["Tl", "4a", 0, 0, 0], ["F", "4e", 0, 0.0876, 0.25], ["F", "8f", 0.1064, 0.184, 0.6026], ["F", "8f", 0.191, 0.449, 0.945]], "relaxed_in": "r²SCAN", "starting_structure": "a calculated one from the Alexandria database"}, "values": {"r²SCAN_gap_without_the_coupling_eV": 3.91, "r²SCAN_gap_with_the_coupling_eV": 3.89, "valence_top_at": "zone-boundary point k = (0.5, 0.5, 0)", "conduction_bottom_at": "Γ", "valence_spin_splitting_meV": 0, "valence_spin_splitting_coefficient_α_eV_Å": 0, "conduction_spin_splitting_meV": 0, "conduction_spin_splitting_coefficient_α_eV_Å": 0}, "ground_state": {"method": "r²SCAN", "program": "dft", "energy_above_hull_meV_per_atom": 54, "magnetic_order": "none"}, "notes_on_the_results": {"notes": ["Without the coupling, neither edge is a threefold level that lies clear of the other bands, so no split-off energy is given."]}, "run_times": {"this_property": ["r²SCAN+SOC single point with band energies (16 atoms, 30 k-points, with a search for the band edges over many further k-points): 28 s on 16 vCPUs (Intel Xeon)."]}}